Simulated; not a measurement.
{"material": "amorphous SiO₂/largely crystalline HfO₂ with an oxide layer of 75% Ge and 25% Sr", "family": "dipole layers between amorphous silica and largely crystalline hafnia", "design": {"dopant": "Ge", "codopant": "Sr", "share": 25}, "added_cations_1e14_per_cm2": {"Ge": 5.44, "Sr": 1.81}, "method": "Learned potentials made this structure. NEP89 quenched the two films, and PET-MAD relaxed them, and then, with every mass set to 25 u, melted the middle of the stack at 5000 K, held it at 3200 K for 4.5 ps, cooled it to 1400 K in 9 ps and then to 100 K, and relaxed it. r²SCAN at 500 eV (PAW, Γ point, dipole correction) then relaxed it for up to 12 steps, towards 0.12 eV/Å. Atoms tagged 0 stayed where the potentials put them, and those tagged 2 moved as one body. The undoped stacks' and crystalline oxides' values were calculated beforehand in the DFT code, with the same PAW files. A threshold shift is the vacuum step of a blank, which is the same stack with a layer of HfO₂, less this stack's.", "check_against_measurements": "This method missed its check: for six elements, differences between mean shifts were 0.32 V off, where 0.25 was allowed and predicting no change gives 0.44. That supports a large change's direction, and not its size. The other quantities are unchecked. No measured shift was compared for Ge. Measured with Sr alone, in other stacks: the most negative of five caps of unknown dose (Kirsch et al., Applied Physics Letters, 2008), whose shifts were 0.25 to 0.6 V in size (Sivasubramani et al., VLSI Symposium 2007).", "limits": "There is no silicon channel, gate metal or fixed charge, and the layer was put at the interface by hand. The potentials have no explicit long-range electrostatics. PET-MAD's energies favour large dipoles more than r²SCAN's do, so it probably exaggerates differences between layers. The slab's free faces can set its gap. The melt's height is fixed by an assumed volume for each oxide, which the added thickness mostly repeats.", "note": "This is one small glass. Its step scatters from glass to glass by 0.6 to 1.2 V, depending on the layer, so only the mean of many is a prediction. A state's shares are as the DFT code divides it among the atoms, and another division would give other shares.", "zero_of_the_shifts": "The blank only adds HfO₂ to HfO₂, which should shift nothing, yet its vacuum step lies 0.26 ± 0.05 V from that of the stack with no layer, for an unknown cause. So the zero of these shifts is unsure by about that much, and those from the blank were mostly more negative than the measured ones.", "threshold_shift_of_all_cells_V": {"mean": -0.5, "standard_error": 0.07, "cells": 128, "mean_from_the_stack_with_no_layer": -0.235}, "r2SCAN": {"vacuum_step_hafnia_less_silica_eV": -1.311, "slab_gap_eV": 3.537, "highest_filled_state_shares": {"Si": 0.04, "O": 0.95, "Hf": 0.0, "Ge": 0.0, "Sr": 0.01}, "lowest_empty_state_shares": {"Si": 0.03, "O": 0.6, "Hf": 0.15, "Ge": 0.21, "Sr": 0.01}, "threshold_shift_V": -0.521, "largest_force_left_eV_per_angstrom": 0.416, "dopants": {"Ge": {"effective_coordination_number": 3.98, "oxygen_bond_angstrom": 1.757, "share_of_its_oxygens_on_Si": 0.41, "share_of_its_oxygens_on_Hf": 0.5}, "Sr": {"effective_coordination_number": 4.29, "oxygen_bond_angstrom": 2.445, "share_of_its_oxygens_on_Si": 0.67, "share_of_its_oxygens_on_Hf": 0.44}}, "Si_O_Si_bridges": 40, "oxygens_on_one_Si": 16, "O_O_bonds": 0}, "structure_from_the_learned_potentials": {"cell_angstrom": [10.5, 10.5, 29.0], "elements": "Si O O O O Si O Si O O O O O O O O Si O O O O Si Si O Si Si Si Si O O O O O O O O O Si O O O Si Si O O O Si O Si Si Si Si O O Si O O O O O O O Si Si O O Si Si O Si O O Hf O O O Hf O O Hf O Hf Hf Hf O O O Hf Hf Hf O O O O O O O O O O O Hf O Hf Hf O O O Hf Hf O Hf O Hf O O O O O Hf Hf O O O O O Hf O O O O Hf Hf O Hf O O O O O O O Hf Hf O O O Ge Sr Ge O O O O O Ge O O O Ge O O O Ge Sr Ge", "tags": "1111100110011010000000000111011101111111110010011001101101101011000000012121111111212112121212121221222211211111112122222122211122122111222212221111111111111111111111", "positions_angstrom": [[2.81, 10.138, 11.082], [3.982, 4.868, 11.771], [8.192, 9.501, 12.664], [2.953, 8.604, 11.481], [4.104, 0.159, 10.247], [8.188, 0.898, 6.755], [1.486, 5.811, 5.106], [3.247, 1.293, 13.875], [9.212, 5.92, 10.478], [5.612, 6.841, 7.102], [10.018, 4.666, 8.365], [7.408, 4.551, 11.706], [9.388, 4.334, 14.159], [2.063, 1.444, 7.726], [9.829, 0.866, 11.616], [3.98, 1.221, 5.777], [5.26, 0.381, 6.348], [0.76, 6.857, 7.421], [5.217, 0.581, 7.948], [10.128, 4.132, 5.859], [8.543, 2.496, 7.081], [6.962, 6.324, 7.901], [1.515, 7.2, 6.015], [6.756, 0.891, 5.943], [4.861, 9.972, 9.056], [0.071, 5.102, 10.893], [9.623, 2.074, 10.571], [8.592, 2.99, 14.557], [9.312, 0.175, 5.78], [3.163, 5.395, 15.85], [5.604, 2.7, 11.935], [6.385, 5.946, 16.226], [3.102, 7.544, 6.229], [0.236, 8.954, 12.204], [4.481, 0.854, 14.895], [2.978, 0.462, 12.497], [6.254, 9.339, 9.653], [10.069, 5.724, 13.763], [1.609, 0.04, 10.014], [10.261, 1.637, 9.133], [8.622, 4.412, 18.316], [7.193, 2.946, 11.84], [1.259, 4.335, 5.819], [4.125, 8.691, 8.363], [1.266, 5.575, 9.839], [7.865, 5.227, 7.035], [2.407, 1.551, 6.095], [8.924, 9.248, 10.204], [7.636, 5.796, 10.741], [0.943, 5.465, 8.242], [9.067, 4.085, 7.114], [7.782, 9.173, 9.082], [7.889, 2.437, 13.215], [0.387, 9.993, 7.645], [9.504, 9.75, 11.673], [10.338, 3.49, 10.985], [1.448, 0.438, 5.399], [7.995, 2.321, 10.557], [5.565, 4.551, 13.823], [7.754, 7.709, 8.334], [0.428, 5.618, 12.389], [8.077, 10.421, 8.1], [4.591, 3.777, 12.714], [3.368, 3.955, 16.528], [0.643, 8.482, 5.462], [5.111, 9.277, 6.023], [0.287, 9.986, 6.022], [4.492, 8.036, 6.907], [2.027, 2.975, 5.362], [0.948, 0.635, 8.646], [1.867, 4.512, 7.322], [3.473, 2.847, 13.501], [8.336, 9.724, 22.356], [8.965, 6.916, 13.718], [4.455, 9.717, 23.842], [8.624, 1.074, 18.227], [9.984, 0.936, 19.75], [5.424, 9.71, 16.846], [6.269, 7.89, 14.003], [2.03, 2.635, 18.51], [1.936, 0.78, 14.684], [4.58, 7.893, 19.788], [0.501, 0.962, 23.453], [7.39, 2.759, 18.644], [7.22, 0.975, 22.073], [8.56, 6.277, 20.127], [7.478, 3.377, 15.694], [5.752, 0.97, 23.466], [7.297, 6.011, 18.499], [3.093, 6.208, 22.362], [5.816, 2.549, 19.948], [1.646, 9.71, 23.88], [6.105, 4.374, 18.306], [4.455, 6.212, 23.844], [3.44, 6.219, 20.255], [1.647, 6.207, 23.881], [3.397, 4.216, 18.159], [6.9, 6.224, 23.894], [1.65, 2.709, 23.88], [1.534, 7.284, 17.088], [4.505, 4.468, 21.878], [0.503, 7.961, 23.457], [4.501, 0.965, 21.881], [0.502, 4.46, 23.456], [0.518, 0.894, 15.995], [2.204, 2.853, 16.39], [4.458, 2.72, 23.835], [9.361, 6.7, 16.729], [7.374, 9.888, 18.199], [10.146, 8.21, 19.863], [4.315, 7.34, 17.825], [4.633, 0.85, 19.813], [0.555, 6.442, 19.679], [10.073, 4.729, 19.715], [9.748, 0.974, 21.869], [0.547, 2.857, 19.824], [9.752, 7.969, 21.873], [4.505, 7.96, 21.884], [9.705, 9.724, 23.827], [5.752, 4.47, 23.468], [8.338, 6.224, 22.362], [5.896, 6.252, 19.936], [7.223, 7.972, 22.076], [6.901, 2.721, 23.888], [6.898, 9.721, 23.886], [6.904, 7.873, 17.942], [4.676, 4.509, 19.78], [8.524, 9.766, 20.196], [1.974, 0.96, 22.065], [9.706, 6.218, 23.835], [6.315, 1.321, 17.542], [8.336, 2.724, 22.357], [3.091, 9.711, 22.363], [5.894, 9.784, 19.566], [5.928, 7.983, 15.962], [3.479, 9.637, 20.241], [9.75, 4.472, 21.872], [1.979, 7.959, 22.072], [7.223, 4.477, 22.078], [1.975, 4.46, 22.067], [3.264, 2.622, 20.184], [9.708, 2.72, 23.829], [5.754, 7.967, 23.471], [3.091, 2.712, 22.358], [4.812, 3.336, 16.122], [0.808, 1.093, 17.946], [6.665, 5.671, 9.392], [9.367, 8.472, 16.397], [4.462, 6.909, 10.917], [3.178, 7.019, 16.57], [0.653, 4.55, 17.737], [9.395, 8.957, 18.075], [7.809, 9.117, 15.963], [3.686, 1.18, 17.945], [7.066, 7.115, 11.509], [4.863, 0.856, 16.617], [3.878, 7.95, 15.29], [9.58, 1.93, 15.235], [0.683, 6.05, 14.91], [0.47, 5.914, 16.693], [0.668, 9.83, 20.054], [8.544, 2.641, 20.279], [0.114, 9.432, 15.624], [6.074, 4.404, 15.467], [1.85, 8.602, 13.746], [7.665, 7.894, 13.019]]}, "structure_after_r2SCAN": {"cell_angstrom": [10.5, 10.5, 29.0], "elements": "Si O O O O Si O Si O O O O O O O O Si O O O O Si Si O Si Si Si Si O O O O O O O O O Si O O O Si Si O O O Si O Si Si Si Si O O Si O O O O O O O Si Si O O Si Si O Si O O Hf O O O Hf O O Hf O Hf Hf Hf O O O Hf Hf Hf O O O O O O O O O O O Hf O Hf Hf O O O Hf Hf O Hf O Hf O O O O O Hf Hf O O O O O Hf O O O O Hf Hf O Hf O O O O O O O Hf Hf O O O Ge Sr Ge O O O O O Ge O O O Ge O O O Ge Sr Ge", "tags": "1111100110011010000000000111011101111111110010011001101101101011000000012121111111212112121212121221222211211111112122222122211122122111222212221111111111111111111111", "positions_angstrom": [[2.739, 10.1, 11.045], [3.744, 4.842, 11.494], [7.963, 9.59, 12.557], [2.83, 8.619, 11.598], [4.074, 0.095, 10.272], [8.188, 0.898, 6.755], [1.486, 5.811, 5.106], [2.927, 1.414, 13.713], [9.143, 5.86, 10.464], [5.612, 6.841, 7.102], [10.018, 4.666, 8.365], [7.231, 4.563, 11.679], [9.024, 4.388, 14.062], [2.063, 1.444, 7.726], [9.734, 0.874, 11.613], [3.98, 1.221, 5.777], [5.26, 0.381, 6.348], [0.76, 6.857, 7.421], [5.217, 0.581, 7.948], [10.128, 4.132, 5.859], [8.543, 2.496, 7.081], [6.962, 6.324, 7.901], [1.515, 7.2, 6.015], [6.756, 0.891, 5.943], [4.861, 9.972, 9.056], [0.013, 5.088, 10.893], [9.558, 2.08, 10.557], [8.204, 3.084, 14.508], [9.312, 0.175, 5.78], [2.875, 5.468, 15.657], [5.419, 2.722, 11.783], [5.869, 6.047, 16.076], [3.102, 7.544, 6.229], [-0.011, 8.914, 12.279], [4.126, 0.927, 14.728], [2.725, 0.521, 12.398], [6.26, 9.382, 9.66], [9.82, 5.736, 13.727], [1.564, -0.032, 9.977], [10.256, 1.63, 9.149], [7.881, 4.695, 18.209], [7.021, 2.954, 11.748], [1.259, 4.335, 5.819], [4.125, 8.691, 8.363], [1.204, 5.569, 9.855], [7.865, 5.227, 7.035], [2.407, 1.551, 6.095], [8.912, 9.248, 10.172], [7.566, 5.783, 10.695], [0.943, 5.465, 8.242], [9.067, 4.085, 7.114], [7.764, 9.17, 9.065], [7.596, 2.422, 13.174], [0.387, 9.993, 7.645], [9.349, 9.774, 11.658], [10.279, 3.474, 10.998], [1.448, 0.438, 5.399], [7.922, 2.341, 10.523], [5.189, 4.658, 13.632], [7.754, 7.709, 8.334], [0.272, 5.592, 12.424], [8.077, 10.421, 8.1], [4.341, 3.786, 12.464], [2.891, 4.039, 16.389], [0.643, 8.482, 5.462], [5.111, 9.277, 6.023], [0.287, 9.986, 6.022], [4.492, 8.036, 6.907], [2.027, 2.975, 5.362], [0.948, 0.635, 8.646], [1.867, 4.512, 7.322], [3.201, 2.932, 13.29], [7.508, 9.95, 22.255], [8.748, 6.951, 13.671], [3.627, 9.944, 23.742], [7.956, 1.323, 18.234], [9.323, 1.218, 19.69], [5.147, 9.822, 16.588], [5.91, 7.847, 13.656], [1.189, 3.113, 18.451], [1.583, 1.004, 14.518], [3.708, 8.067, 19.697], [-0.327, 1.189, 23.352], [6.662, 2.987, 18.546], [6.393, 1.202, 21.972], [7.766, 6.515, 20.06], [7.015, 3.506, 15.564], [4.924, 1.196, 23.366], [6.516, 6.266, 18.434], [2.265, 6.435, 22.261], [5.023, 2.71, 19.772], [0.818, 9.937, 23.78], [5.377, 4.609, 18.248], [3.627, 6.438, 23.743], [2.624, 6.404, 20.115], [0.819, 6.434, 23.78], [2.805, 4.399, 17.995], [6.072, 6.45, 23.794], [0.822, 2.935, 23.779], [1.302, 7.384, 17.006], [3.677, 4.694, 21.778], [-0.325, 8.187, 23.357], [3.673, 1.192, 21.78], [-0.326, 4.687, 23.356], [0.261, 1.208, 15.952], [1.607, 3.047, 16.28], [3.63, 2.946, 23.735], [9.074, 7.028, 16.719], [6.712, 10.113, 18.196], [9.335, 8.468, 19.752], [3.93, 7.453, 17.742], [3.802, 1.02, 19.658], [-0.24, 6.712, 19.557], [9.259, 5.008, 19.657], [8.92, 1.201, 21.768], [-0.25, 3.152, 19.818], [8.924, 8.195, 21.773], [3.677, 8.186, 21.783], [8.877, 9.95, 23.726], [4.924, 4.697, 23.368], [7.51, 6.45, 22.261], [5.128, 6.521, 19.888], [6.395, 8.198, 21.976], [6.073, 2.948, 23.788], [6.07, 9.948, 23.785], [6.573, 8.088, 17.655], [3.957, 4.71, 19.69], [7.712, 9.926, 20.093], [1.146, 1.187, 21.964], [8.878, 6.445, 23.734], [5.778, 1.494, 17.392], [7.508, 2.951, 22.257], [2.263, 9.938, 22.263], [5.093, 9.973, 19.38], [5.686, 8.102, 15.672], [2.669, 9.847, 20.126], [8.922, 4.698, 21.772], [1.151, 8.185, 21.971], [6.395, 4.704, 21.977], [1.147, 4.686, 21.966], [2.466, 2.865, 20.042], [8.881, 2.946, 23.728], [4.926, 8.194, 23.37], [2.263, 2.938, 22.258], [4.329, 3.393, 15.995], [0.234, 1.416, 17.96], [6.655, 5.623, 9.343], [8.994, 8.76, 16.282], [4.492, 6.991, 11.713], [2.915, 7.07, 16.398], [0.047, 4.769, 17.769], [8.77, 9.354, 17.92], [7.55, 8.987, 15.341], [3.125, 1.155, 17.674], [7.061, 7.146, 11.414], [4.395, 0.921, 16.46], [3.604, 8.003, 15.107], [9.182, 2.073, 15.289], [0.35, 5.996, 14.956], [0.079, 6.155, 16.693], [-0.118, 10.052, 20.032], [7.752, 2.935, 20.197], [-0.152, 9.723, 15.694], [5.583, 4.492, 15.305], [1.603, 8.925, 13.807], [7.511, 7.974, 12.959]]}, "run_times": ["melt and quench of 2 cells with the learned potential PET-MAD, 64 runs (166 atoms): 2,012 to 7,295 s each on 4 vCPUs (AMD EPYC, Intel Xeon).", "r²SCAN relaxation, 128 runs (166 atoms): 103 to 1,021 s each on 16 vCPUs (AMD EPYC, Intel Xeon).", "HSE06 single point, 4 runs (166 atoms): 735 to 802 s each on 16 vCPUs (AMD EPYC, Intel Xeon)."]}